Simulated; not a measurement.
{"formula": "Sr2Cu2CoO2S2", "space_group": "I4/mmm", "property": "vacancy", "of": {"defect": "O vacancy", "charge": 0}, "method": {"name": "r²SCAN supercell, relaxed in a fixed cell", "program": "dft", "known_error": "In 25 pure metals the vacancy's energy was 0.3 eV from the measured one on average and up to 1.1 eV off, and O's in twelve oxides 0.8 eV and up to 1.9; no alloy or metallic compound was checked, and of magnetic compounds only two oxides, whose O vacancies were 0.3 and 0.9 eV too high."}, "notes": ["It is in an antiferromagnetic supercell of 72 atoms that repeats every 11.0 Å.", "In the compound the chemical potential of O is at most its element's, and wherever it is lower, the vacancy costs less by as much.", "Only the neutral defect was calculated, though in a crystal with a gap a charged one may cost less.", "The remaining notes are on the crystal's structure and ground state.", "r²SCAN can choose the wrong magnetic order, or give one to a crystal that really has none.", "r²SCAN puts the magnetic metals Cr, Fe and Co too low in energy beside many of their compounds, so this crystal's energy above the hull may be too high."], "caution": "The crystal's structure or ground state is in some doubt; see the notes after the results.", "values": {"formation_energy_with_its_atom_put_in_its_element_eV": 4.74, "the_same_with_no_atom_moved_eV": 5.25, "element_as": "O₂ molecules", "change_of_net_moment_muB": 0.0}, "structure": {"cell": {"a": 3.94, "c": 18.192}, "sites": [["Sr", "4e", 0, 0, 0.4076], ["Cu", "4d", 0, 0.5, 0.25], ["Co", "2a", 0, 0, 0], ["O", "4c", 0, 0.5, 0], ["S", "4e", 0, 0, 0.174]], "relaxed_in": "r²SCAN", "starting_structure": "a measured one from the Crystallography Open Database"}, "ground_state": {"method": "r²SCAN", "program": "dft", "energy_above_hull_meV_per_atom": 65, "magnetic_order": "antiferromagnetic"}, "notes_on_the_results": {"notes": ["Relaxing moves the nearest atoms: 2 Co by 0.09 Å inwards.", "The crystal's gap in r²SCAN is 1.36 eV, and the vacancy leaves 2.0 electrons in it, about 0.5 eV above the valence band. Further filled levels lie up to about 0.3 eV above the valence band.", "A learned potential (PET-OMat) gave DFT its first guess, and found no other low minimum by pushing the atoms around this vacancy.", "The remaining notes are on the crystal's structure and ground state.", "In its magnetic order, a distortion strains the crystal by up to 0.9%, which is averaged out in the structure that is given.", "Without a U, the gap in r²SCAN of a compound with moments on an open d shell can be several times too narrow."]}, "run_times": {"this_property": ["The learned potential PET-OMat, relaxations of a supercell with a vacancy (71 atoms, 1 defect position): 24 s on 16 vCPUs (Intel Xeon).", "r²SCAN relaxation in a fixed cell, 2 runs (6 k-points, spin-polarised): 1.9 min (71 atoms, 6 steps) and 6.3 min (72 atoms, 5 steps) on 16 vCPUs.", "r²SCAN single point, 2 runs (18 atoms, spin-polarised): 61 s (24 k-points) and 1.7 min (72 k-points) on 4 vCPUs (Intel Xeon).", "r²SCAN single point, 3 runs (spin-polarised): from 4.0 min (71 atoms, 6 k-points) to 17 min (71 atoms, 18 k-points) on 16 vCPUs, summing to 35 min.", "Together these used 12 vCPU-hours.", "Its runs, timed or not, include those on the perfect crystal, but not any shared ones behind its element's energy."]}}